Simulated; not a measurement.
{"formula": "ScMg2Zn", "space_group": "Cmcm", "property": "plasma frequency and Fermi velocity", "method": {"name": "r²SCAN", "program": "The DFT code and BoltzTraP2 26.3.1", "known_error": "In our tests on 28 metals, its plasma frequencies missed the measured ones by 13% in the median and were mostly too high, most of all in the magnets Fe and FeSn, at 1.7 and 2.6 times the measured."}, "notes": ["BoltzTraP2 interpolated the bands from 574 irreducible k-points. The sums over the Fermi surface are at 300 K, without spin–orbit coupling. The plasma frequency is Drude's, unscreened. All electrons are taken to have one mean free path λ, which isn't calculated. Correlations that make electrons heavier are left out."], "caution": "The crystal's structure or ground state is in some doubt; see the notes after the results.", "structure": {"cell": {"a": 5.975, "b": 11.129, "c": 4.787}, "sites": [["Sc", "4c", 0, 0.1856, 0.25], ["Mg", "8g", 0.2463, 0.4242, 0.25], ["Zn", "4c", 0, 0.6688, 0.25]], "relaxed_in": "r²SCAN", "starting_structure": "a calculated one from the Open Quantum Materials Database"}, "values": {"plasma_frequency_eV": 4.1, "rms_fermi_velocity_1e5_m_per_s": 4.81, "resistivity_times_mean_free_path_1e-16_ohm_m2": 15.2, "lowest_plasma_frequency_eV": 3.81, "highest_plasma_frequency_eV": 4.29, "resistivity_times_mean_free_path_along_best_axis_1e-16_ohm_m2": 14.1, "resistivity_times_mean_free_path_along_worst_axis_1e-16_ohm_m2": 16.5}, "ground_state": {"method": "r²SCAN", "program": "dft", "energy_above_hull_meV_per_atom": 59, "magnetic_order": "none"}, "notes_on_the_results": {"notes": ["The plasma frequency is 4.29 eV along b, 4.18 along a and 3.81 along c, with a root mean square of 4.10. On their own k-mesh, these sums have 0.55 states per eV and atom at the Fermi level.", "The resistivity times λ is 14.1 × 10⁻¹⁶ Ω m² along b, 15.2 along a and 16.5 along c, with a harmonic mean of 15.2.", "The remaining notes are on the crystal's structure and ground state.", "Another structure of this formula, one from Alexandria in space group I4/mmm, lies 47 meV per atom below the crystal."]}, "run_times": {"this_property": ["r²SCAN single point with band energies (8 atoms, 300 k-points, bands at 92 k-points): 30 s on 4 vCPUs (Intel Xeon).", "r²SCAN single point with band energies, 4 runs (8 atoms, 300 k-points): from 5 s (bands at 218 k-points) to 16 s (bands at 320 k-points) on 16 vCPUs, summing to 38 s.", "BoltzTraP2, band interpolation and Boltzmann transport, 3 runs (8 atoms, 6 bands): from 6 s (92 irreducible k-points) to 8 s (574 irreducible k-points) on 4 vCPUs (AMD EPYC), summing to 20 s.", "Together these used 13 vCPU-minutes."]}}